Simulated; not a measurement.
{"formula": "Hf2Ga3Al", "space_group": "Cmmm", "property": "optical response and colour of a metal", "method": {"name": "r²SCAN", "program": "dft", "known_error": "In our tests on 21 metals, its reflectance near 633 nm missed the measured one by 4 percentage points in the median, but by 19 to 28 in copper, TiN and AuAl₂, and in an earlier test by 38 in VN."}, "notes": ["The spectrum is that of independent particles, without local fields or spin–orbit coupling. The free electrons' damping isn't calculated, but taken as 0.1 eV. The transitions between bands are smeared by 0.1 eV, and their lifetimes, which would smooth peaks and dips, are left out.", "A reflectance is a flat surface's at normal incidence, and the colour is that of its mirror reflection in daylight. They and ε are means over polarisations. The film is free-standing and has that mean ε, and the sunlight is AM1.5G. The sphere is far smaller than the wavelength, and a value for a range is a mean over photon energy.", "The lowest plasmon is taken as the first energy at which ε₁ rises through zero with an ε₂ under 2, or under 5 if that zero is sharp. The strongest peak of energy loss can lie far higher. Over 8 eV ε₁ often grazes zero, so the plasmon can be many eV wide, and another zero could have counted. Its energy hasn't been tested against measurement."], "values": {"unscreened_plasma_energy_of_free_electrons_eV": 4.5, "least_unscreened_plasma_energy_over_polarisations_eV": 3.67, "polarisation_of_plasmon_and_onset": "along a", "lowest_plasmon_eV": 16.32, "interband_onset_eV": null, "reflectance_percent": {"450 nm": 54, "550 nm": 53, "633 nm": 54, "650 nm": 54}, "permittivity_at_633_nm": {"ε1": 4.3, "ε2": 23}, "interband_ε2": {"0.5 eV": 43, "0.75 eV": 39, "1 eV": 32, "1.25 eV": 28, "1.5 eV": 28, "2 eV": 23, "3 eV": 21, "5 eV": 11}, "colour_CIELAB": {"L*": 78, "a*": 0, "b*": -1, "C*": 1}, "sunlight_absorbed_by_an_opaque_piece_percent": 42, "daylight_through_a_10_nm_film_percent": 19, "width_of_hyperbolic_range_eV": 0.0, "absorption_of_a_small_sphere_in_water_um2_per_um3": {"400 to 700 nm": 11, "700 to 1350 nm": 4.6}, "mean_interband_ε2_from_800_to_2500_nm": 33}, "structure": {"cell": {"a": 3.916, "b": 12.775, "c": 4.129}, "sites": [["Hf", "4i", 0, 0.3477, 0], ["Ga", "2a", 0, 0, 0], ["Ga", "4j", 0, 0.1757, 0.5], ["Al", "2c", 0.5, 0, 0.5]], "relaxed_in": "r²SCAN", "starting_structure": "a calculated one from the Alexandria database"}, "ground_state": {"method": "r²SCAN", "program": "dft", "energy_above_hull_meV_per_atom": 26, "magnetic_order": "none"}, "notes_on_the_results": {"notes": ["The free electrons' plasma energy is 4.50 eV (4.9 along a, 4.8 along b and 3.7 along c). The plasmon is given for light polarised along a, where the crystal conducts best. That polarisation's ε₁ first rises through zero at 1.38 eV, but with an ε₂ of 30 that is too damped to count as a plasmon. The lowest zero that is sharp, or has little loss, is the plasmon at 16.32 eV.", "For light polarised along a, the ε₂ of the transitions between bands is already over 1 at 0.3 eV, the lowest energy that is looked at, so no onset is given. A clear window, in which it stays under 1 just above the plasmon, is looked for only where the plasmon lies under 5 eV.", "At 633 nm, by axis, ε is −0.99 + 21i along a, 4.5 + 27i along b and 9.3 + 21i along c. Depending on the polarisation, it reflects 56% along a, 56% along b and 50% along c, a contrast of 6 points.", "The absorption of a small sphere of it in water has no strong, clear peak between 0.5 and 5 eV, but rises to 47 μm² per μm³ by 5 eV. The sphere's plasmon needs ε₁ near −3.5 and a small ε₂.", "From 0.60 eV to 1.38 eV, ε₁ is negative for one polarisation and positive for another, and that is the widest of several such stretches. But to count as hyperbolic it has to be larger in size than ε₂ in both, and no such range is 0.05 eV wide. Within that stretch it comes nearest at 0.81 eV, where ε is −11 + 46i along a, −19 + 39i along b and 7.7 + 37i along c."]}, "run_times": {"this_property": ["r²SCAN single point with independent-particle optics (6 atoms, 576 k-points, 90 bands, k·p interpolation between the k-points): 80 s on 4 vCPUs (AMD EPYC)."]}}